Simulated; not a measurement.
{"formula": "Ba2CaCuGa2F14", "space_group": "C2/c", "property": "dielectric response", "method": {"name": "r²SCAN finite displacements for the vibrations and the Born charges, by forces and Berry phases, and HSE06 perturbation theory for the electronic permittivity, at 0 K, in its magnetic order", "program": "dft", "known_error": "In our tests of this method on magnetic insulators in which HSE06 gave a value, most of them with a U, the electronic permittivity was typically 5% from the measured one (12 crystals, whose mean errors reached 10%), and the static one typically 7% (15, many measured at room temperature, whose mean errors reached 21%)."}, "notes": ["Perturbation theory here doesn't take r²SCAN with spin, so the electronic permittivity is HSE06's, on the same structure.", "The indices and the reflectance, at normal incidence, hold well below the gap and above the vibrations, and the polarisability is by Clausius and Mossotti's relation. A single permittivity is a mean over directions, and the single index and the reflectance follow from the mean electronic permittivity. The principal indices are listed lowest first, and the birefringence is their spread.", "Tensors have x along a and y in the plane of a and b, and a Born tensor is that of the atom at its site's listed position, with a row for each direction of the field. An element's sites are numbered in the structure's order.", "The listed frequencies are harmonic, at Γ and transverse, with each degenerate set given once. Stability away from Γ wasn't calculated.", "The remaining notes are on the crystal's structure and ground state.", "r²SCAN can choose the wrong magnetic order, or give one to a crystal that really has none."], "caution": "The crystal's structure or ground state is in some doubt; see the notes after the results.", "values": {"static_permittivity": 9.05, "electronic_permittivity": 2.27, "ionic_permittivity": 6.78, "refractive_index": 1.51, "principal_refractive_indices": [1.502, 1.505, 1.511], "birefringence": 0.009, "reflectance_below_the_gap": 0.041, "electronic_polarisability_Å3_per_formula_unit": 19.1, "static_permittivity_tensor": [[8.18, 0, -0.44], [0, 8.9, 0], [-0.44, 0, 10.1]], "electronic_permittivity_tensor": [[2.26, 0, 0.01], [0, 2.27, 0], [0.01, 0, 2.28]], "born_charges_e": [{"site": "Ba", "mean": 2.68, "tensor": [[2.79, -0.02, -0.01], [-0.06, 2.67, 0], [0.03, 0.11, 2.57]]}, {"site": "Ca", "mean": 2.45, "tensor": [[2.19, 0, 0.06], [0, 2.49, 0], [-0.03, 0, 2.67]]}, {"site": "Cu", "mean": 2.08, "tensor": [[2.01, -0.17, 0.11], [-0.1, 2.12, 0.18], [0.04, 0.27, 2.12]]}, {"site": "Ga", "mean": 2.99, "tensor": [[2.93, 0.05, -0.04], [0.01, 2.99, -0.06], [0, 0.01, 3.05]]}, {"site": "F1", "mean": -1.12, "tensor": [[-1.48, 0.04, -0.07], [0.03, -0.98, 0.16], [-0.06, 0.17, -0.91]]}, {"site": "F2", "mean": -1.11, "tensor": [[-0.94, -0.21, -0.11], [-0.22, -0.92, 0], [-0.09, 0, -1.48]]}, {"site": "F3", "mean": -1.09, "tensor": [[-0.95, -0.4, 0.15], [-0.41, -1.23, 0.24], [0.13, 0.22, -1.09]]}, {"site": "F4", "mean": -1.12, "tensor": [[-0.96, -0.11, -0.05], [-0.12, -1.25, -0.24], [-0.04, -0.24, -1.16]]}, {"site": "F5", "mean": -1.19, "tensor": [[-1.14, -0.02, 0.06], [-0.08, -1.23, 0.19], [0.07, 0.16, -1.19]]}, {"site": "F6", "mean": -1.18, "tensor": [[-1.08, 0.08, 0.04], [0.06, -1.08, -0.05], [0.03, -0.05, -1.36]]}, {"site": "F7", "mean": -1.13, "tensor": [[-1.27, 0.16, -0.06], [0.12, -1.27, -0.03], [-0.08, -0.03, -0.84]]}], "infrared_active_frequencies_cm-1": [44, 51, 65, 83, 88, 91, 97, 98, 115, 126, 128, 129, 131, 135, 139, 148, 150, 157, 163, 175, 185, 186, 193, 201, 207, 214, 216, 222, 231, 233, 246, 260, 263, 275, 289, 293, 295, 298, 302, 310, 312, 322, 338, 338, 361, 361, 379, 387, 409, 426, 463, 467, 491, 493, 517, 528, 530, 549, 550, 562], "permittivity_that_each_adds": [0.16, 0.36, 0.7, 0.3, 0.01, 0.19, 0.38, 0.56, 0.01, 0.2, 0.33, 0.04, 0.55, 0.05, 0.12, 0.01, 0.24, 0.02, 0.04, 0.07, 0.08, 0.04, 0.11, 0.17, 0.0, 0.01, 0.01, 0.1, 0.16, 0.37, 0.08, 0.1, 0.02, 0.0, 0.03, 0.17, 0.01, 0.21, 0.02, 0.04, 0.07, 0.01, 0.02, 0.15, 0.0, 0.03, 0.02, 0.0, 0.01, 0.03, 0.02, 0.09, 0.12, 0.01, 0.02, 0.0, 0.1, 0.01, 0.0, 0.0], "other_optical_frequencies_cm-1": [49, 53, 63, 65, 79, 80, 89, 92, 104, 107, 112, 124, 133, 135, 145, 146, 153, 157, 167, 180, 186, 192, 197, 203, 217, 217, 227, 234, 247, 265, 266, 272, 287, 293, 300, 304, 309, 316, 321, 329, 329, 343, 349, 355, 365, 394, 412, 426, 432, 470, 482, 525, 528, 537, 544, 551, 555], "highest_polar_longitudinal_frequency_cm-1": 588}, "structure": {"cell": {"a": 13.759, "b": 5.327, "c": 14.685, "beta": 91.78}, "sites": [["Ba", "8f", 0.1908, 0.4356, 0.1206], ["Ca", "4e", 0, 0.9189, 0.25], ["Cu", "4a", 0, 0, 0], ["Ga", "8f", 0.1203, 0.4767, 0.3758], ["F", "8f", 0.0073, 0.4335, 0.6548], ["F", "8f", 0.0552, 0.059, 0.1158], ["F", "8f", 0.0846, 0.2933, 0.481], ["F", "8f", 0.1221, 0.2043, 0.2945], ["F", "8f", 0.1336, 0.2338, 0.9529], ["F", "8f", 0.1583, 0.3042, 0.7778], ["F", "8f", 0.2492, 0.0822, 0.5933]], "relaxed_in": "r²SCAN", "starting_structure": "a calculated one from the Materials Project"}, "ground_state": {"method": "r²SCAN", "program": "dft", "energy_above_hull_meV_per_atom": 0, "magnetic_order": "ferromagnetic", "kind_of_order_is_decided_in_this_method": false}, "notes_on_the_results": {"notes": ["Of the 6.78 that the ions add to the mean permittivity, 0.70 comes from the vibration at 65 cm⁻¹ (kinetic energy 47% F and 41% Ba), 0.56 from that at 98 cm⁻¹ (52% F and 25% Ba) and 0.55 from that at 131 cm⁻¹ (37% F, 34% Ba and 24% Cu). The lowest vibration that adds 0.1 or more is at 44 cm⁻¹ (38% F, 34% Ba, 15% Cu and 13% Ga), and adds 0.16. The polar vibrations' mean frequency, weighted by what each adds and taken over inverse squares, is 100 cm⁻¹.", "The lowest optical vibration's kinetic energy is 38% F, 34% Ba, 15% Cu and 13% Ga, and the highest one's 70% F, 18% Cu and 12% Ga.", "The structure's symmetry forbids piezoelectricity.", "For comparison, the crystal was relaxed again and calculated wholly in PBEsol, with a U of 7 eV on Cu. Its volume there is 0.6% smaller. Its gap on the k-mesh is then 3.65 eV. That gives a mean electronic permittivity of 2.50 and a static one of 10.5, with the lowest vibration at 43 cm⁻¹. That relaxation, and any run in PBEsol with phonons or Berry phases, count in this record's times, but not in its values.", "The remaining notes are on the crystal's structure and ground state.", "The magnetic order is undecided, since the lowest states are too close to rank with confidence.", "Without a U, the gap in r²SCAN of a compound with moments on an open d shell can be several times too narrow."]}, "run_times": {"this_property": ["r²SCAN finite-difference Γ-point phonons with their ground state (40 atoms, 30 k-points, spin-polarised): 58 min on 16 vCPUs (Intel Xeon).", "r²SCAN single point with Berry-phase polarisation, 61 runs (40 atoms, 72 k-points, spin-polarised): 44 s to 3.6 min each on 16 vCPUs, summing to 2.1 h.", "HSE06 single point (40 atoms, 12 k-points, spin-polarised): 52 s on 16 vCPUs (AMD EPYC).", "HSE06 DFPT permittivity and Born charges with their ground state (40 atoms, 12 k-points, further k-points of its own for the field's response, spin-polarised): 18 min on 32 vCPUs (Intel Xeon).", "PBEsol+U single point, 3 runs (40 atoms, spin-polarised): from 12 s (24 k-points) to 56 s (80 k-points) on 16 vCPUs, summing to 82 s.", "PBEsol+U search for the lowest filling of the orbitals (40 atoms, 9 k-points, spin-polarised, light settings): 3.0 min on 4 vCPUs (AMD EPYC).", "PBEsol+U relaxation (40 atoms, 24 k-points, spin-polarised, 5 steps): 23 s on 16 vCPUs (AMD EPYC).", "PBEsol+U single point with band energies, 2 runs (40 atoms, 80 k-points, spin-polarised): 32 s (bands at 21 k-points) and 2.1 min (bands at 53 k-points) on 16 vCPUs.", "PBEsol+U DFPT Γ-point phonons, permittivity and Born charges with their ground state (40 atoms, 24 k-points, further k-points of its own for the field's response, spin-polarised): 12 min on 16 vCPUs (Intel Xeon).", "Together these used 64 vCPU-hours."]}}